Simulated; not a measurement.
{"formula": "Sb2Se3", "space_group": "Pnma", "property": "a first look at the phonon spectrum and its stability", "method": {"name": "harmonic phonons in a learned potential, starting from the crystal as relaxed in r²SCAN+rVV10", "program": "the learned potential PET-OMAD", "settings": {"potential": "PET-OMAD"}, "run_in": "PET-OMAD", "by_quantity": ["standard entropy: PET-OMAD, harmonic, on a structure that the potential relaxed and DFT didn't, at 298 K", "heat capacity: PET-OMAD, harmonic, at constant volume, on a structure that the potential relaxed and DFT didn't, at 298 K", "highest phonon at Γ without LO–TO splitting: PET-OMAD, harmonic, on a structure that the potential relaxed and DFT didn't"], "in_general": "The potential, and not DFT, relaxes the crystal. Force constants come from moving each atom in a supercell. A potential has no electric fields or spins, so the LO–TO splitting is missing. In PET-MAD, 14 of 217 non-magnetic crystals known at room temperature have imaginary modes, and nine in ten of the stable ones' entropies lie within 8% of measured ones (CRC Handbook; Robie and Hemingway, 1995). The potential gives the forces, and no DFT is run. Our own scripts relax the crystal, and find the force constants and frequencies at the calculated wavevectors. phonopy interpolates, and the scripts sum over its modes.", "caveats": ["The potential has no electric fields, so a polar insulator's LO–TO splitting is missing, and the top of its spectrum may be too low. PET-OMAD learned no dispersion forces, so the low modes that move whole layers, chains or molecules are unsure."]}, "notes": ["Harmonic phonons in the learned potential PET-OMAD, which learned PBEsol, from moving each atom in a supercell at least 7 Å across. The potential itself relaxed the crystal, to 26.53 Å³ per atom, and every value here is for that structure, which DFT didn't relax. The potential has no electric fields, so a polar insulator's LO–TO splitting is missing, and the top of its spectrum may be too low. PET-OMAD learned no dispersion forces, so the low modes that move whole layers, chains or molecules are unsure.", "Dispersion: every mode's frequency in cm⁻¹ along three lines from Γ, in the reciprocal axes of the conventional cell, up to the wave that doubles the primitive cell. A point with * is interpolated. On a superlattice under 10 Å across, a low mode with * can be off by half or more, as one was in HfVGe."], "values": {"has_no_imaginary_phonon_by_a_learned_potential": true, "lowest_optical_phonon_at_Γ_(negative_if_imaginary)_by_a_learned_potential_in_cm⁻¹": 21, "highest_phonon_at_Γ_without_the_LO_shift_by_a_learned_potential_in_cm⁻¹": 211, "lowest_phonon_among_the_waves_that_double_the_cell_(negative_if_imaginary)_by_a_learned_potential_in_cm⁻¹": 15, "most_imaginary_phonon_(negative_or_0_if_there_is_none)_by_a_learned_potential_in_cm⁻¹": 0, "top_of_the_phonon_spectrum_by_a_learned_potential_in_cm⁻¹": 212, "mean_phonon_frequency_by_a_learned_potential_in_cm⁻¹": 112, "ratio_of_the_lowest_phonon_gap's_upper_edge_to_its_lower_(1_if_there_is_no_gap)_by_a_learned_potential": 1, "zero-point_energy_by_a_learned_potential_in_meV_per_atom": 20.9, "vibrational_entropy_at_298_K_by_a_learned_potential_in_J/(K·mol_of_atoms)": 43.6, "harmonic_heat_capacity_at_298_K_by_a_learned_potential_in_J/(K·mol_of_atoms)": 24.2}, "structure": {"cell": {"a": 12.01, "b": 3.989, "c": 11.599}, "sites": [["Sb", "4c", 0.0302, 0.25, 0.1708], ["Sb", "4c", 0.3551, 0.25, 0.9615], ["Se", "4c", 0.053, 0.25, 0.6287], ["Se", "4c", 0.2105, 0.25, 0.306], ["Se", "4c", 0.372, 0.25, 0.5541]], "relaxed_in": "r²SCAN+rVV10", "starting_structure": "a measured one from the Crystallography Open Database"}, "notes_on_the_results": {"notes": ["Stability: no mode is imaginary at the wavevectors that were calculated, and the interpolation finds none between them, though it can miss a weak instability to a uniform strain.", "At Γ the optical modes are at 21, 28, 37, 44, 44, 48, 49, 52, 55, 55, 55, 57, 57, 60, 68, 68, 73, 75, 82, 92, 92, 93, 96, 99, 100, 106, 107, 111, 112, 120, 120, 127, 128, 129, 130, 131, 131, 138, 138, 139, 142, 150, 155, 165, 166, 172, 175, 175, 177, 180, 187, 189, 192, 198, 199, 205 and 211 cm⁻¹. No mode elsewhere is higher.", "On the zone's boundary, where a wave doubles the cell, the lowest mode at each point is 15 cm⁻¹ at q = (1/2, 0, 0), 24 cm⁻¹ at q = (0, 0, 1/2), 25 cm⁻¹ at q = (1/2, 0, 1/2), 47 cm⁻¹ at q = (0, 1/2, 0), 47 cm⁻¹ at q = (0, 1/2, 1/2), 48 cm⁻¹ at q = (1/2, 1/2, 0) and 49 cm⁻¹ at q = (1/2, 1/2, 1/2). The softest has 54% of its kinetic energy on Sb and 46% on Se, and moves the atoms mostly along b. Sb moves furthest. Here q is in the reciprocal axes of the conventional cell.", "The spectrum has no gap wider than 6 cm⁻¹.", "The mean frequency is 112 cm⁻¹. By element it is 97 for Sb and 123 for Se. At 298 K the root-mean-square displacement along one axis, averaged over all directions, is 0.139 Å for Sb and 0.126 Å for Se. The displacements are rough, since they rest on long waves that slide layers, chains or molecules past one another.", "The zero-point energy is 20.9 meV per atom, and the vibrational free energy, with it, is −55 meV per atom at 298 K, −222 at 600 K and −502 at 1000 K. At 298 K the entropy is 43.6 and the heat capacity at constant volume 24.2 J/(K·mol of atoms), which is 97% of 3R. These leave out anharmonicity, thermal expansion and any part of the electrons or spins.", "Along (ζ, 0, 0), ζ = 0: 0 (×3), 21, 28, 37, 44, 44, 48, 49, 52, 55, 55, 55, 57, 57, 60, 68, 68, 73, 75, 82, 92, 92, 93, 96, 100, 100, 106, 107, 111, 112, 120 (×2), 127, 128, 129, 130, 131, 131, 138, 138, 139, 142, 150, 155, 165, 166, 172, 175, 175, 177, 180, 187, 188, 192, 198, 199, 205, 211; ζ = 1/4*: 8, 11, 14, 19, 27, 37, 42, 43, 48, 49, 52, 54, 55, 55, 56, 57, 65, 68, 69, 72, 76, 81, 92, 93, 93, 96, 98, 99, 106, 108, 110, 111, 120, 120, 128, 128, 129, 130, 131, 131, 138, 139, 139, 142, 151, 154, 166, 167, 172, 173, 177, 179, 180, 184, 192, 193, 198, 199, 207, 212; ζ = 1/2: 15 (×2), 21 (×2), 29 (×2), 42 (×2), 48 (×2), 53 (×2), 55 (×2), 57 (×2), 68 (×2), 70 (×2), 78 (×2), 93 (×2), 96 (×2), 98 (×2), 108 (×2), 109 (×2), 120 (×2), 128 (×2), 130 (×2), 131 (×2), 138 (×2), 141 (×2), 153 (×2), 169 (×2), 170 (×2), 179 (×2), 182 (×2), 194 (×2), 198 (×2), 210 (×2).", "Along (0, ζ, 0), ζ = 0: as above; ζ = 1/4*: 25, 27, 34, 40, 41, 47, 52, 53, 54, 54, 63, 66, 66, 66, 73, 76, 78, 78, 83 (×2), 87, 89, 92, 94 (×2), 97, 97, 98, 116, 118, 119, 120, 120, 124, 125, 127, 132, 133, 133, 134, 137, 140, 142, 143, 147, 153, 155, 156, 165, 166, 167, 171, 172, 176, 182, 187, 191, 193, 197, 198; ζ = 1/2: 47 (×2), 49 (×2), 51 (×2), 55 (×2), 60 (×2), 60 (×2), 64 (×2), 67 (×2), 73 (×2), 78 (×2), 88 (×2), 92 (×2), 97 (×2), 99 (×2), 114 (×2), 119 (×2), 119 (×2), 124 (×2), 138 (×2), 138 (×2), 140 (×2), 142 (×2), 151 (×2), 153 (×2), 160 (×2), 168 (×2), 175 (×2), 183 (×2), 194 (×2), 195 (×2).", "Along (0, 0, ζ), ζ = 0: as above; ζ = 1/4*: 9, 14, 17, 22, 24, 37, 45, 47, 47, 47, 49, 51, 53, 56, 60, 60, 61, 62, 73, 77, 83, 84, 92, 92, 96, 97, 101, 105, 109, 110, 112, 115, 118, 120, 128, 129, 131, 132, 133, 133, 137, 138, 140, 142, 156, 157, 167, 168, 171, 174, 176, 180, 180, 187, 189, 193, 200, 202, 208, 210; ζ = 1/2: 24 (×2), 25 (×2), 31 (×2), 43 (×2), 44 (×2), 49 (×2), 55 (×2), 59 (×2), 62 (×2), 74 (×2), 83 (×2), 93 (×2), 102 (×2), 109 (×2), 111 (×2), 114 (×2), 119 (×2), 128 (×2), 132 (×2), 136 (×2), 137 (×2), 141 (×2), 163 (×2), 171 (×2), 173 (×2), 179 (×2), 184 (×2), 193 (×2), 202 (×2), 207 (×2)."]}, "run_times": {"this_calculation": ["The learned potential PET-OMAD, relaxation, and finite-displacement phonons in a supercell (160 atoms, 120 displacements): 49 s on 4 vCPUs (AMD EPYC).", "phonopy, phonon spectrum and thermal properties from given force constants (20 atoms): 2 s on 4 vCPUs (AMD EPYC).", "phonopy, phonon dispersion from given force constants (20 atoms): 1 s on 4 vCPUs (AMD EPYC).", "Together these used 3.5 vCPU-minutes."]}}